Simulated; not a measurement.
{"formula": "Li3NpV2Se6", "space_group": "P-1", "property": "orbital make-up of the electronic states", "method": {"name": "r²SCAN, with Löwdin's projections of the states", "program": "our DFT code", "known_error": "In our tests on 61 crystals, our DFT code and VASP agreed within 0.05 eV on a centre and 1 point on a share nine times in ten, but another choice of orbitals often changes a share by 10 to 60% of itself, and typically moves a centre by 0.1 eV, or by 0.3 for an early metal's d and 0.7 for a metal's p."}, "notes": ["Our DFT code projects the states on free atoms' orbitals, made orthogonal by Löwdin's method, and our own script averages over energy, so counts and shares are approximate.", "A shell's centre is the mean energy of the middle 80% of its filled states, over all its element's atoms, and its marks are the means around their 10% and 90% points. Its count includes its share of the bonds, so a formally empty shell has one too.", "In reality the 5f states of Np are much changed by spin–orbit coupling and by correlation, which are left out, so their figures are only a rough guide.", "The shares of the highest filled and the lowest empty state are means over any states that are degenerate with them. Those within 0.3 eV can differ, since a flatter band nearby can outweigh that state.", "The rest of the states lies in shells that aren't named, such as most elements' outer s, or in no orbital, as between the atoms. Most metals' empty p shells aren't projected on, so their neighbours' counts and shares take in part of that weight.", "The d shell of Np is wide enough to take in part of the neighbours' states, so its weight in the filled states can be too high.", "These states are calculated without spin–orbit coupling, which would split Se 4p.", "The remaining notes are on the crystal's structure and ground state.", "A partly filled 5f shell has several states in r²SCAN, and a calculation can end in one that is up to 0.1 eV per atom above the lowest, with another gap and another ranking of the magnetic orders. An order of the 5f electrons can distort a crystal far more here than it really does: in our tests it strained a cubic one by 3.5%.", "The ground state's moments on neptunium are the spins alone, without the orbital moments that spin–orbit coupling brings. The real moments on neptunium, and their order, may be quite different, or they may vanish.", "r²SCAN puts the filled 5f levels of neptunium too high and the empty ones too low, so the real gap may be much wider than r²SCAN's.", "r²SCAN can choose the wrong magnetic order, or give one to a crystal that really has none."], "caution": "The crystal's structure or ground state is in some doubt; see the notes after the results.", "structure": {"cell": {"a": 6.578, "b": 6.579, "c": 6.815, "alpha": 71.11, "beta": 81.15, "gamma": 60.97}, "sites": [["Li", "1a", 0, 0, 0], ["Li", "2i", 0.3245, 0.3501, 0.0019], ["Np", "1g", 0, 0.5, 0.5], ["V", "2i", 0.3448, 0.8443, 0.4995], ["Se", "2i", 0.0027, 0.7754, 0.7364], ["Se", "2i", 0.3525, 0.0649, 0.7475], ["Se", "2i", 0.3546, 0.5809, 0.2656]], "relaxed_in": "r²SCAN", "starting_structure": "a calculated one from the Alexandria database"}, "values": {"filled_shells": {"Np 6d": {"electrons_per_atom": 2.4, "centre_eV": null, "lower_mark_eV": null, "upper_mark_eV": -1.7}, "Np 5f": {"electrons_per_atom": 4.0, "centre_eV": -0.96, "lower_mark_eV": -2.3, "upper_mark_eV": -0.4}, "V 3d": {"electrons_per_atom": 3.7, "centre_eV": -1.4, "lower_mark_eV": -3.8, "upper_mark_eV": -0.3}, "Se 4p": {"electrons_per_atom": 4.8, "centre_eV": -2.84, "lower_mark_eV": -4.4, "upper_mark_eV": -1.4}}, "shares_within_0.3_eV_of_the_valence_band_top_percent": {"V 3d": 66, "Np 5f": 17, "Se 4p": 13, "Np 6d": 1, "the rest": 2}, "shares_within_0.3_eV_of_the_conduction_band_bottom_percent": {"V 3d": 78, "Se 4p": 14, "Np 5f": 5, "Np 6d": 1, "the rest": 2}, "shares_of_the_highest_filled_state_percent": {"V 3d": 51, "Np 5f": 26, "Se 4p": 22, "the rest": 1}, "shares_of_the_lowest_empty_state_percent": {"V 3d": 80, "Se 4p": 13, "Np 5f": 4, "Np 6d": 1, "the rest": 1}, "other_spins_edge_below_the_valence_band_top_eV": 0.75, "other_spins_edge_above_the_conduction_band_bottom_eV": 0.99, "top_and_bottom_have_opposite_spins": false}, "ground_state": {"method": "r²SCAN", "program": "our DFT code", "energy_above_hull_meV_per_atom": 0, "magnetic_order": "ferromagnetic", "kind_of_order_is_decided_in_this_method": false}, "notes_on_the_results": {"notes": ["Part of Np 6d lies far down, among the s bands, which pull its lower mark down to −13.0 eV, and can pull its centre too, which comes out at −4.63 eV, so neither is given as a value.", "Energies are from the valence-band top, and states are counted down to −12 eV, or −17 for Np 6d, V 3d and Se 4p. A shell may have gaps between its marks, so its centre is a mean and needn't be a level. Weight in a distant band can pull a mark far out, and the centre too.", "The remaining notes are on the crystal's structure and ground state.", "The crystal's relaxation began in space group C2/m with 12 atoms in the primitive cell, and didn't keep that symmetry.", "The magnetic order is undecided, since an order that lay near or below parallel spins in rougher runs has no final run on this structure."]}, "run_times": {"this_property": ["Our DFT code, r²SCAN single point with density of states (24 atoms, 75 k-points, 405-point k-mesh for the density of states, spin-polarised): 8.8 min on 32 vCPUs (Intel Xeon)."]}}